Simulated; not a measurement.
{"formula": "La3MgBi5", "space_group": "P6_3/mcm", "property": "electric field gradients and quadrupole couplings", "method": {"name": "r²SCAN+rVV10", "program": "dft", "known_error": "In our tests on 74 crystals, 83 quadrupole couplings of various elements lay typically 10% from the measured ones, and within 25% four times in five, though small ones can be far off."}, "notes": ["The gradients are for atoms at rest. Vzz is the tensor's principal value of largest size. A coupling is the size of eQVzz/h, for the isotope's tabulated quadrupole moment Q (Stone, IAEA, INDC(NDS)-0833, 2021, and for Bi arXiv:2503.19488). A site's number counts its element's sites in the structure's order. The gradients are calculated with harder PAW data than usual, which can change the gradients at elements other than Bi by about a tenth.", "Spin–orbit coupling is left out, which can move the gradients at and beside Bi. In our tests it moved some heavy elements' by next to nothing, and Bi's in Bi₂Se₃ by over half."], "caution": "Some of these results are doubtful; see the notes after them.", "values": {"sites": {"La": {"Vzz_1e21_V_per_m2": null}, "Mg": {"Vzz_1e21_V_per_m2": -0.02}, "Bi1": {"Vzz_1e21_V_per_m2": 71.8, "asymmetry": 0.0, "Vzz_axis": "along c (towards a neighbouring Bi)", "isotope": "209Bi", "quadrupole_coupling_size_MHz": 733, "highest_NQR_line_MHz": 122}, "Bi2": {"Vzz_1e21_V_per_m2": -12.6, "asymmetry": 0.08, "Vzz_axis": "at right angles to c", "isotope": "209Bi", "quadrupole_coupling_size_MHz": 128, "highest_NQR_line_MHz": 21.4}}}, "structure": {"cell": {"a": 9.807, "c": 6.537}, "sites": [["La", "6g", 0.38, 0, 0.25], ["Mg", "2b", 0, 0, 0], ["Bi", "4d", "1/3", "2/3", 0], ["Bi", "6g", 0.7349, 0, 0.25]], "relaxed_in": "r²SCAN+rVV10", "starting_structure": "a calculated one from the Materials Project"}, "ground_state": {"method": "r²SCAN+rVV10", "program": "dft", "energy_above_hull_meV_per_atom": 46, "magnetic_order": "none"}, "notes_on_the_results": {"notes": ["In 10²¹ V/m², Vzz comes out as +0.3 (asymmetry 0.46) at La. That isn't given as a value, since it changes much with the k-points.", "At Bi2, a coarser mesh of k-points changes the gradient by 7%.", "By Löwdin's projections, Bi1's p orbital along the axis of Vzz holds 0.95 electrons, and the two across it 1.25 each on average; Bi2's p orbital along the axis of Vzz holds 1.23 electrons, and the two across it 1.29 each on average. These counts move charge from anions to cations, so they compare only between sites with like neighbours, and to about 0.03 electron. In our tests such counts followed large changes of a gradient, but not always those of about 10%.", "At Mg, a coarser mesh of k-points may change the gradient by up to a quarter, or by 0.04 × 10²¹ V/m² where it is small.", "At Mg the asymmetry comes out as 0.00, and 25Mg's coupling and highest NQR line as 0.097 and 0.029 MHz. Only Vzz is given as a value, and it shows only that the gradient is near zero, since in a metal so small a one may be mostly the k-mesh's noise."]}, "run_times": {"this_property": ["r²SCAN+rVV10 single point with electric field gradients, 2 runs (18 atoms, 800 eV cutoff): 37 s (200 k-points) and 55 s (490 k-points) on 16 vCPUs (AMD EPYC).", "r²SCAN+rVV10 single point (18 atoms, 200 k-points): 20 s on 16 vCPUs (AMD EPYC).", "Together these used 30 vCPU-minutes."]}}